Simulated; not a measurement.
{"formula": "LaAsO4", "space_group": "I4_1/a", "property": "point defect", "of": {"defect": "Zr on La's site"}, "method": {"name": "r²SCAN supercell at one k-point, searched from several starting structures in PBEsol, relaxed in VASP, given its energies by single points in our DFT code, corrected for its size, and set against HSE06's band edges", "program": "VASP 6.6.1 for the supercells' structures, with our DFT code for their energies, our DFT code for the band edges and the permittivity, and pydefect 0.10.1 for the correction", "known_error": "Twenty donors' levels were 0.15 eV from measured ones on average, but the seven deeper than 0.1 eV were 0.4 off and the worst 1.4; formation energies were 0.5 eV off for Schottky and Frenkel pairs, nearly all in halides, and a like calculation of neutral oxygen vacancies was 0.8 eV off. All those tests but the oxygen vacancies' had VASP's energies for the supercells, and not our DFT code's. The cells weren't relaxed again in our DFT code, which would usually change the energies only slightly."}, "notes": ["Charges from +1 to −3 were calculated, in a supercell of 60 atoms whose images lie 10.1 Å apart. There, at one mean-value k-point, away from Γ, VASP relaxed 19 defect structures with PBEsol, and then, with r²SCAN, the best at each charge that the defect held. A relaxation stops, often at its first step in the second functional, once it is predicted to gain under 4 meV more in the first or 8 meV in the second, and that gain is counted. One that runs out of steps may have up to 50 meV left. The size correction (after Kumagai and Oba) uses a static permittivity of 12.6 to 15.5 by axis.", "Each charge's spin was chosen at a k-point that splits degenerate levels, and in PBEsol unless another came close there, so a higher one may be the true one. Only the nearest neighbours are listed, so longer bonds may be left out. HSE06 often makes so wide a gap too narrow, by a few tenths of an eV or, in the widest, by over 2 eV, so levels may lie further from one edge or both than is given, and one just inside the true gap may be missed. The edges' error also passes into the formation energies of charged states, and of those with a shallow or localised carrier.", "The remaining notes are on the crystal's structure and ground state.", "A real form can lie above another if it is made at high pressure or temperature. DFT can also misrank two forms, as r²SCAN puts rutile above anatase, and hcp Co above bcc.", "The gap in r²SCAN is typically 20 to 30% too narrow, by our tests."], "caution": "Some of these results are doubtful; see the notes after them.", "values": {"host_band_gap_eV": 6.28, "stable_charges": [1, -1], "further_charges_may_be_stable": true, "transition_levels": [{"charges": "+1/-1", "above_valence_band_eV": 4.0, "below_conduction_band_eV": 2.27}], "formation_energy_with_fermi_level_at_valence_band_top_eV": {"+1": -1.87, "0": 2.66, "-1": 6.14}, "formation_energy_with_fermi_level_in_mid_gap_eV": 1.27, "growth_for_these_energies": {"favours_the_defect": "most", "chemical_potentials_from_elements_at_0_K_eV": {"Zr": -8.01, "La": -8.42}, "in_equilibrium_with": ["solid As₂O₃ from the Materials Project", "solid ZrO₂ from the Materials Project", "solid Zr₂O(AsO₄)₂ (structure by analogy)"]}}, "structure": {"origin_choice": 2, "cell": {"a": 5.189, "c": 11.881}, "sites": [["La", "4a", 0, 0.25, 0.125], ["As", "4b", 0, 0.25, 0.625], ["O", "16f", 0.129, 0.0061, 0.7014]], "relaxed_in": "r²SCAN", "starting_structure": "a calculated one from the Materials Project"}, "ground_state": {"method": "r²SCAN", "program": "our DFT code", "energy_above_hull_meV_per_atom": 8, "magnetic_order": "none"}, "notes_on_the_results": {"notes": ["Aligned by the mean electrostatic potential, HSE06's valence-band top lies 0.80 eV below r²SCAN's, and its conduction-band bottom 0.52 eV above r²SCAN's, whose gap is 4.96 eV with the supercell's settings. Unless it is said below, a deep level stays put while those edges move, so its depth changes by that edge's shift.", "The formation energies and levels are from single points in our DFT code with r²SCAN, at the same k-point, on the structures that VASP relaxed: the perfect cell's and the defect's at charges of +1, 0, −1, −2 and −3. The elements' energies are our DFT code's too, as the chemical potentials are. The structures, the spins and the orbitals that decide which states count are VASP's. So are r²SCAN's own gap and band edges above.", "The level (+1/−1) takes more than one electron at once (negative U), and there the charge 0 lies 0.52 eV higher.", "At a charge of +1, it has 8 O at 2.24 to 2.35 Å, where La had 8 O at 2.51 to 2.54 Å. At a charge of −1, it has 8 O at 1.83 to 2.53 Å, where La had 8 O at 2.51 to 2.54 Å, and one O atom has moved 0.9 Å towards the defect's site. At a charge of −3, it has 8 O at 1.87 to 2.64 Å, where La had 8 O at 2.51 to 2.54 Å, and 2 O atoms have moved 0.9 to 1.1 Å off their sites.", "Where Zr has a partly filled d or f shell, its levels are less sure, since r²SCAN misplaces such a shell. Much of the conduction-band bottom lies on La, whose 4f levels r²SCAN misplaces, so the defect's levels are less sure than usual.", "At a charge of −3, but for the move of the conduction-band bottom to HSE06's, electrons are bound hardly more deeply than in the perfect crystal, if at all, and may lie on the host. So that charge isn't counted. Whether a charge more negative than −1 is stable isn't known, since that turns on an energy that this method can't give.", "These numbers aren't settled, and are only for information. With the Fermi level at the valence-band top, the formation energy came out at 11.20 eV at a charge of −2 and 15.22 eV at −3. Counted from the valence-band top, the runs put the level (−1/−3) at 4.54 eV.", "O₂ is taken as no richer than at 1000 K and 1 bar, and all else is at 0 K. With the Fermi level less than 1.87 eV above the valence-band top, or less than 0.13 eV below the conduction-band bottom, its energy is below zero, so it would form until it had pushed the Fermi level back.", "The remaining notes are on the crystal's structure and ground state.", "The crystal lies 8 meV per atom above another structure of this formula, one from the Materials Project in space group P2_1/c."]}, "run_times": {"this_property": ["Our DFT code, r²SCAN single point (12 atoms, 75 k-points): 8 s on 4 vCPUs (Intel Xeon).", "Our DFT code, HSE06 single point with band energies (12 atoms, 32 k-points, bands at 4 k-points): 36 s on 16 vCPUs (Intel Xeon).", "Our DFT code, r²SCAN single point with band energies (12 atoms, 128 k-points, bands at 4 k-points): 7 s on 4 vCPUs (Intel Xeon).", "Our DFT code, r²SCAN DFPT Γ-point phonons, permittivity and Born charges with their ground state (12 atoms, 75 k-points, further k-points of its own for the field's response): 13 s on 16 vCPUs (AMD EPYC).", "pydefect, finite-size charge corrections, 21 runs: 2 to 3 s each on 4 vCPUs (AMD EPYC), summing to 49 s.", "Our DFT code, r²SCAN single point, 6 runs (60 atoms, 1 k-point): from 11 s to 31 s (spin-polarised) on 4 vCPUs (Intel Xeon), summing to 1.7 min.", "Its runs, timed or not, include those on the perfect crystal, and any on an element, but not those behind its hull of competing phases."]}}